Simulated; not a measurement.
{"formula": "BiGaTe", "space_group": "Pm", "property": "electronic permittivity and Born charges", "method": {"name": "HSE06 perturbation theory, with the ions held, on the structure from r²SCAN+rVV10", "program": "dft", "known_error": "In our tests of HSE06 on 19 crystals without moments, the electronic permittivity was typically 2% from the measured one, and at worst 35% too low."}, "notes": ["The indices and the reflectance, at normal incidence, hold well below the gap and above the vibrations, and the polarisability is by Clausius and Mossotti's relation. A single permittivity is a mean over directions, and the single index and the reflectance follow from the mean electronic permittivity. The principal indices are listed lowest first, and the birefringence is their spread.", "Tensors have x along a and y in the plane of a and b, and a Born tensor is that of the atom at its site's listed position, with a row for each direction of the field. An element's sites are numbered in the structure's order.", "The structure's stability wasn't tested in HSE06.", "The remaining notes are on the crystal's structure and ground state.", "The ground state's two gaps alone don't show whether spin–orbit coupling has inverted the bands.", "Without spin–orbit coupling, the gap in r²SCAN+rVV10 of a compound of Pb, Bi or Po can be far wider than the real one, as it is in PbTe and Bi₂Te₃.", "With spin–orbit coupling a gap in r²SCAN+rVV10 is usually too narrow, unless the bands are inverted, so it needn't be nearer the real one than the gap without."], "caution": "Some of these results are doubtful; see the notes after them.", "structure": {"cell": {"a": 6.856, "b": 4.163, "c": 7.632, "beta": 106.73}, "sites": [["Bi", "1a", 0, 0, 0], ["Bi", "1b", 0.3189, 0.5, 0.0157], ["Ga", "1a", 0.0438, 0, 0.3646], ["Ga", "1b", 0.5022, 0.5, 0.3856], ["Te", "1a", 0.4261, 0, 0.5795], ["Te", "1b", 0.9066, 0.5, 0.5156]], "relaxed_in": "r²SCAN+rVV10", "starting_structure": "a calculated one from the Alexandria database"}, "values": {"electronic_permittivity": 9.72, "refractive_index": 3.12, "principal_refractive_indices": [2.913, 2.99, 3.426], "birefringence": 0.512, "reflectance_below_the_gap": 0.265, "electronic_polarisability_Å3_per_formula_unit": 18.5, "electronic_permittivity_tensor": [[8.53, 0, -0.13], [0, 11.7, 0], [-0.13, 0, 8.9]], "born_charges_e": [{"site": "Bi1", "mean": 0.03, "tensor": [[-0.29, 0, -0.08], [0, -0.1, 0], [0.36, 0, 0.48]]}, {"site": "Bi2", "mean": 0.01, "tensor": [[-0.32, 0, 0.07], [0, -0.13, 0], [-0.26, 0, 0.48]]}, {"site": "Ga1", "mean": 1.96, "tensor": [[2.16, 0, -0.77], [0, 2.67, 0], [-0.37, 0, 1.05]]}, {"site": "Ga2", "mean": 2.07, "tensor": [[2.86, 0, 0.74], [0, 2.44, 0], [0.37, 0, 0.9]]}, {"site": "Te1", "mean": -1.94, "tensor": [[-1.82, 0, -0.22], [0, -2.43, 0], [-0.13, 0, -1.57]]}, {"site": "Te2", "mean": -2.12, "tensor": [[-2.59, 0, 0.25], [0, -2.44, 0], [0.02, 0, -1.33]]}]}, "ground_state": {"method": "r²SCAN+rVV10", "program": "dft", "energy_above_hull_meV_per_atom": 50, "magnetic_order": "none"}, "notes_on_the_results": {"notes": ["Those differ slightly, which adds to the error of any difference between the runs, and can by itself fail a check.", "The field's first k-mesh was too coarse, so HSE06's response is from a finer one.", "Light that passes straight through the layers has indices of 2.920 and 3.426, which differ by 0.506.", "Where the gap without exact exchange is narrow or closed, as it is here, HSE06's electronic permittivity can be far off. In our test on PbS, as HSE06 relaxed it, it was 24% too low.", "Spin–orbit coupling more than halves the gap in r²SCAN+rVV10, so these values, which leave it out, may be far off."]}, "run_times": {"this_property": ["HSE06 single point (6 atoms, 36 k-points): 11 s on 16 vCPUs (AMD EPYC).", "HSE06 DFPT permittivity and Born charges with their ground state (6 atoms, 36 k-points): 14 min on 16 vCPUs (AMD EPYC).", "r²SCAN DFPT permittivity and Born charges with their ground state (6 atoms, 36 k-points): 2.8 min on 4 vCPUs (Intel Xeon).", "r²SCAN DFPT permittivity and Born charges with their ground state (6 atoms, 120 k-points, 462-point k-mesh for the density and further k-points of its own for the field's response): 2.9 min on 16 vCPUs (AMD EPYC).", "HSE06 DFPT permittivity and Born charges with their ground state (6 atoms, 144 k-points, further k-points of its own for the field's response): 12 min on 32 vCPUs (Intel Xeon).", "Together these used 11 vCPU-hours."]}}